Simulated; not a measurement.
{"formula": "Hg2P2O7·2H2O", "space_group": "P-1", "property": "point defect", "of": {"defect": "N on O's site", "site": ["O", "2i", 0.1171, 0.1725, 0.555]}, "method": {"name": "HSE06 supercell at one k-point, with the atoms held where r²SCAN left them after a search in PBEsol, and corrected for its size", "program": "VASP 6.6.1, with our DFT code for the band gap and the permittivities, and pydefect 0.10.1 for the correction"}, "notes": ["Charges from +1 to −1 were calculated, in a supercell of 102 atoms whose images lie 10.4 Å apart. There, at one mean-value k-point, away from Γ, VASP relaxed ten defect structures with PBEsol, and then, with r²SCAN, the best at each charge that the defect held. A relaxation stops, often at its first step in the second functional, once it is predicted to gain under 4 meV more in the first or 8 meV in the second, and that gain is counted. One that runs out of steps may have up to 50 meV left. The size correction (after Kumagai and Oba) uses a static permittivity of 7.5 to 12.1 by axis. Of three sites it is on the one that is lowest at a charge of −1, by 0.62 and 1.16 eV in PBEsol. Its other charges were started only there, and on another site its levels may differ. Of the nine sites that O has, only three were calculated.", "Only the nearest neighbours are listed, so longer bonds may be left out.", "The remaining notes are on the crystal's structure and ground state.", "The gap in r²SCAN is typically 20 to 30% too narrow, by our tests."], "caution": "Some of these results are doubtful; see the notes after them.", "values": {"host_band_gap_eV": 3.77, "stable_charges": [1, -1], "transition_levels": [{"charges": "+1/-1", "above_valence_band_eV": 2.13, "below_conduction_band_eV": 1.64}]}, "structure": {"cell": {"a": 6.949, "b": 7.444, "c": 7.968, "alpha": 84.65, "beta": 75.13, "gamma": 72.69}, "sites": [["Hg", "2i", 0.1938, 0.2275, 0.0246], ["Hg", "2i", 0.2571, 0.6398, 0.255], ["H", "2i", 0.1737, 0.279, 0.5143], ["H", "2i", 0.189, 0.1088, 0.6444], ["H", "2i", 0.2051, 0.0384, 0.3721], ["H", "2i", 0.4246, 0.9646, 0.2493], ["P", "2i", 0.2244, 0.5351, 0.6875], ["P", "2i", 0.3306, 0.7965, 0.86], ["O", "2i", 0.0072, 0.4321, 0.2269], ["O", "2i", 0.1171, 0.1725, 0.555], ["O", "2i", 0.1622, 0.7646, 0.018], ["O", "2i", 0.2718, 0.4866, 0.4975], ["O", "2i", 0.2746, 0.7331, 0.694], ["O", "2i", 0.2783, 0.9738, 0.2605], ["O", "2i", 0.3109, 0.0068, 0.8211], ["O", "2i", 0.3613, 0.3874, 0.7841], ["O", "2i", 0.4526, 0.315, 0.1316]], "relaxed_in": "r²SCAN", "starting_structure": "a measured one from the Crystallography Open Database"}, "ground_state": {"method": "r²SCAN", "program": "our DFT code", "energy_above_hull_meV_per_atom": 5, "magnetic_order": "none"}, "notes_on_the_results": {"notes": ["VASP then ran HSE06 on four of the defect's structures and on the perfect cell, with the atoms held. Those are the states that were stable in r²SCAN or might become so, and the hybrid hasn't tested any other charge. The valence-band top is the perfect cell's highest level, moved by r²SCAN's step from its k-point to the true top, and the gap of 3.8 eV is HSE06's by our DFT code. These values leave out spin–orbit coupling, which narrows the ground state's gap by 0.03 eV.", "As the Fermi level rises through the gap, the defect's charge goes from +1 to −1. (+1/−1) lies 2.13 eV above the valence-band top and 1.64 eV below the conduction-band bottom. It takes more than one electron at once (negative U), and there the charge 0 lies 1.29 eV higher.", "Counting from the valence-band top, the study from r²SCAN's energies, in the same gap, has (+1/−1) at 1.95 eV.", "At a charge of −1, it has 3 H at 1.02 Å, where O had 2 H at 0.98 Å, and lies 0.3 Å off the site, and one H atom has moved 1.0 Å towards the defect's site. At a charge of +1, it has 3 H at 1.04 Å, where O had 2 H at 0.98 Å, and lies 0.9 Å off the site, and one H atom has moved 1.3 Å towards the defect's site.", "HSE06 often makes so wide a gap too narrow, by a few tenths of an eV or, in the widest, by over 2 eV, so levels may lie further from one edge or both than is given, and one just inside the true gap may be missed."], "on_the_method": {"known_error": "Only two deep acceptors' levels were checked, which were 0.06 and 0.13 eV deeper than measured."}}, "run_times": {"this_property": ["Our DFT code, r²SCAN single point, 2 runs (34 atoms): 8 s (36 k-points) and 19 s (120 k-points) on 16 vCPUs.", "Our DFT code, HSE06 single point with band energies (34 atoms, 36 k-points, bands at 1 k-point): 2.5 min on 32 vCPUs (AMD EPYC).", "Our DFT code, r²SCAN single point with band energies (34 atoms, 60 k-points, bands at 4 k-points): 10 s on 16 vCPUs (AMD EPYC).", "Our DFT code, r²SCAN DFPT Γ-point phonons, permittivity and Born charges with their ground state (34 atoms, 48 k-points, further k-points of its own for the field's response): 2.9 min on 16 vCPUs (AMD EPYC).", "pydefect, finite-size charge corrections, 20 runs: 2 to 5 s each on 4 vCPUs, summing to 60 s.", "Its runs, timed or not, include those on the perfect crystal, and the semilocal search for the defect's structures."]}}